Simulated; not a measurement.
{"formula": "CoNiGa2", "space_group": "P4/mmm", "property": "optical response and colour of a metal", "method": {"name": "r²SCAN", "program": "dft", "known_error": "In our tests on 21 metals, its reflectance near 633 nm missed the measured one by 4 percentage points in the median, but by 19 to 28 in copper, TiN and AuAl₂, and in an earlier test by 38 in VN."}, "notes": ["The spectrum is that of independent particles, without local fields or spin–orbit coupling. The free electrons' damping isn't calculated, but taken as 0.1 eV. The transitions between bands are smeared by 0.1 eV, and their lifetimes, which would smooth peaks and dips, are left out.", "A reflectance is a flat surface's at normal incidence, and the colour is that of its mirror reflection in daylight. They and ε are means over polarisations. The film is free-standing and has that mean ε, and the sunlight is AM1.5G. The sphere is far smaller than the wavelength, and a value for a range is a mean over photon energy.", "These are the figures of the magnetic order that is given, and can change much with that order. The plasma energy and colour can be far off if the moments are false.", "The lowest plasmon is taken as the first energy at which ε₁ rises through zero with an ε₂ under 2, or under 5 if that zero is sharp. The strongest peak of energy loss can lie far higher. Over 8 eV ε₁ often grazes zero, so the plasmon can be many eV wide, and another zero could have counted. Its energy hasn't been tested against measurement.", "The remaining notes are on the crystal's structure and ground state.", "r²SCAN puts the magnetic metals Cr, Fe and Co too low in energy beside many of their compounds, so one that has been made can seem unstable, most of all where that element is among its competing phases.", "r²SCAN can give a metal moments that are too large, or that the real one lacks, and can choose the wrong order."], "structure": {"cell": {"a": 4.023, "c": 2.937}, "sites": [["Co", "1a", 0, 0, 0], ["Ni", "1c", 0.5, 0.5, 0], ["Ga", "2e", 0, 0.5, 0.5]], "relaxed_in": "r²SCAN", "starting_structure": "a calculated one from the Alexandria database"}, "values": {"unscreened_plasma_energy_of_free_electrons_eV": 6.4, "least_unscreened_plasma_energy_over_polarisations_eV": 6.3, "polarisation_of_plasmon_and_onset": "none, as they are those of the mean ε", "lowest_plasmon_eV": 18.09, "interband_onset_eV": null, "reflectance_percent": {"450 nm": 43, "550 nm": 44, "633 nm": 46, "650 nm": 47}, "permittivity_at_633_nm": {"ε1": 0.84, "ε2": 14}, "interband_ε2": {"0.5 eV": 8.8, "0.75 eV": 7.6, "1 eV": 8.4, "1.25 eV": 8.6, "1.5 eV": 11, "2 eV": 13, "3 eV": 9.7, "5 eV": 11}, "colour_CIELAB": {"L*": 73, "a*": 1, "b*": 1, "C*": 2}, "sunlight_absorbed_by_an_opaque_piece_percent": 44, "daylight_through_a_10_nm_film_percent": 33, "width_of_hyperbolic_range_eV": 0.0, "absorption_of_a_small_sphere_in_water_um2_per_um3": {"400 to 700 nm": 19, "700 to 1350 nm": 9.2}, "mean_interband_ε2_from_800_to_2500_nm": 8.6}, "ground_state": {"method": "r²SCAN", "program": "dft", "energy_above_hull_meV_per_atom": 26, "magnetic_order": "ferromagnetic"}, "notes_on_the_results": {"notes": ["The free electrons' plasma energy is 6.40 eV (6.3 across c and 6.6 along c). The mean ε₁ first rises through zero at 1.58 eV, but with an ε₂ of 13 that is too damped to count as a plasmon. The lowest zero that is sharp, or has little loss, is the plasmon at 18.09 eV.", "Up to 8 eV, the mean ε₂ of the transitions between bands has local peaks of 14 at 1.8 eV and 19 at 6.0 eV. It is already over 1 at 0.3 eV, the lowest energy that is looked at, so no onset is given. A clear window, in which it stays under 1 just above the plasmon, is looked for only where the plasmon lies under 5 eV.", "At 633 nm, by axis, ε is 1.3 + 14i across c and −0.14 + 13i along c.", "Between 0.5 and 5 eV, a small sphere of it in water absorbs with its most prominent peak at 3.40 eV, where its cross-section for each volume is 31 μm² per μm³ and ε is 1.3 + 8.2i for the polarisation that absorbs most. The sphere's plasmon needs ε₁ near −3.5 and a small ε₂.", "From 2.63 eV to 3.03 eV, ε₁ is negative for one polarisation and positive for another, and that is the widest of several such stretches. But to count as hyperbolic it has to be larger in size than ε₂ in both, and no such range is 0.05 eV wide. Within that stretch it comes nearest at 2.80 eV, where ε is 1.4 + 11i across c and −0.87 + 12i along c."]}, "run_times": {"this_property": ["r²SCAN single point with independent-particle optics (4 atoms, 4,320 k-points, 2,160-point k-mesh for the optics, 59 bands, k·p interpolation between the k-points, spin-polarised): 1.7 min on 4 vCPUs (AMD EPYC)."]}}